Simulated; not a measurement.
{"formula": "Ba3GeS5", "space_group": "Pnma", "property": "the gap and the moments in a hybrid functional", "method": {"name": "a hybrid functional, starting from the crystal as relaxed in r²SCAN+rVV10", "program": "dft", "settings": {"hybrid": "PBE0"}, "run_in": "PBE0", "as_run": ["The DFT code calculated the crystal as relaxed in r²SCAN+rVV10, with no atom moved, in PBE0, which has 25% exact exchange at every range, with the rest of exchange and correlation from PBE."], "in_general": "Bands and any moments are made self-consistent in the hybrid from the ground state's magnetic order, with atoms held and without spin–orbit coupling. The less a crystal screens, the more exact exchange it needs. In our tests against 125 nonmagnetic solids' measured gaps, HSE06 was mostly nearer where PBE0 gave under 5 eV, which averaged 0.5 too wide. PBE0 was nearer above. Beyond 6.5 eV both fell short. The DFT code gives the levels and the moments, and our own scripts find the band edges among them."}, "notes": ["The DFT code calculated the crystal as relaxed in r²SCAN+rVV10, with no atom moved, in PBE0, which has 25% exact exchange at every range, with the rest of exchange and correlation from PBE."], "structure": {"cell": {"a": 12.001, "b": 9.564, "c": 8.599}, "sites": [["Ba", "4c", 0.0203, 0.25, 0.1128], ["Ba", "8d", 0.182, 0.0179, 0.5761], ["Ge", "4c", 0.4008, 0.25, 0.8054], ["S", "4c", 0.2188, 0.25, 0.8493], ["S", "4c", 0.2657, 0.25, 0.3182], ["S", "4c", 0.4988, 0.25, 0.0201], ["S", "8d", 0.0557, 0.5593, 0.1801]], "relaxed_in": "r²SCAN+rVV10", "starting_structure": "a measured one from the Crystallography Open Database"}, "values": {"band_gap_by_PBE0_in_eV": 3.89}, "notes_on_the_results": {"notes": ["Band gap (PBE0): 3.89 eV, indirect, from Γ to a point near k = (0, 0, 0.42). The least direct gap is 3.99 eV, at a point near k = (0, 0, 0.32). r²SCAN+rVV10's own gap is 2.51 eV, and its least direct gap is 2.60 eV. Here k is in the reciprocal axes of the conventional cell."]}, "run_times": {"this_calculation": ["PBE0 single point with band energies (36 atoms, 8 k-points, bands at 6 k-points): 71 s on 32 vCPUs (AMD EPYC)."]}}